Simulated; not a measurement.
{"formula": "Cs2CdF4", "space_group": "I4/mmm", "property": "orbital make-up of the electronic states", "method": {"name": "r²SCAN, with Löwdin's projections of the states", "program": "our DFT code", "known_error": "In our tests on 61 crystals, our DFT code and VASP agreed within 0.05 eV on a centre and 1 point on a share nine times in ten, but another choice of orbitals often changes a share by 10 to 60% of itself, and typically moves a centre by 0.1 eV, or by 0.3 for an early metal's d and 0.7 for a metal's p."}, "notes": ["Our DFT code projects the states on free atoms' orbitals, made orthogonal by Löwdin's method, and our own script averages over energy, so counts and shares are approximate.", "A shell's centre is the mean energy of the middle 80% of its filled states, over all its element's atoms, and its marks are the means around their 10% and 90% points. Its count includes its share of the bonds, so a formally empty shell has one too.", "What a shell has below the lowest energy that is counted, as in the 2s bands of N, O and F, is left out, so its count can be short.", "In our tests against measurement (in arXiv:1505.05245 and arXiv:2007.11150), r²SCAN put the d states of Zn and Cd 1.6 to 3.2 eV too high.", "Energies are from the valence-band top, and states are counted down to −12 eV, or −17 for Cs 5p and Cd 4d. A shell may have gaps between its marks, so its centre is a mean and needn't be a level. Weight in a distant band can pull a mark far out, and the centre too.", "The shares of the highest filled and the lowest empty state are means over any states that are degenerate with them. Those within 0.3 eV can differ, since a flatter band nearby can outweigh that state.", "The empty d shell of Cs isn't projected on, so the other atoms' shares take in part of that weight.", "These states are calculated without spin–orbit coupling, which would split Cs 5p.", "The remaining notes are on the crystal's structure and ground state.", "The gap of a halide in r²SCAN is typically 25 to 35% too narrow, by our tests."], "caution": "Some of these results are doubtful; see the notes after them.", "structure": {"cell": {"a": 4.484, "c": 14.705}, "sites": [["Cs", "4e", 0, 0, 0.353], ["Cd", "2a", 0, 0, 0], ["F", "4c", 0, 0.5, 0], ["F", "4e", 0, 0, 0.1504]], "relaxed_in": "r²SCAN", "starting_structure": "a calculated one, made by putting other elements into a structure from the Materials Project or the Crystallography Open Database and relaxing it with the learned potential PET-OMat"}, "values": {"filled_shells": {"Cs 5p": {"electrons_per_atom": 5.9, "centre_eV": -5.46, "lower_mark_eV": -5.9, "upper_mark_eV": -4.4}, "Cd 4d": {"electrons_per_atom": 9.9, "centre_eV": -5.05, "lower_mark_eV": -5.8, "upper_mark_eV": -2.8}, "F 2p": {"electrons_per_atom": 5.8, "centre_eV": -1.45, "lower_mark_eV": -3.7, "upper_mark_eV": -0.7}}, "shares_within_0.3_eV_of_the_valence_band_top_percent": {"F 2p": 78, "Cd 4d": 19, "the rest": 2}, "shares_within_0.3_eV_of_the_conduction_band_bottom_percent": {"F 2p": 6, "the rest": 94}, "shares_of_the_highest_filled_state_percent": {"F 2p": 74, "Cd 4d": 25}, "shares_of_the_lowest_empty_state_percent": {"F 2p": 5, "the rest": 95}}, "ground_state": {"method": "r²SCAN", "program": "our DFT code", "energy_above_hull_meV_per_atom": 0, "magnetic_order": "none"}, "notes_on_the_results": {"notes": ["The highest energy at which Cs 5p holds most of the states is −5.18 eV, with no empty range between that and the next filled states.", "The rest of the states lies in shells that aren't named, such as most elements' outer s, or in no orbital, as between the atoms. At the conduction-band bottom it is so large that the named shells are a poor description. Most metals' empty p shells aren't projected on, so their neighbours' counts and shares take in part of that weight."]}, "run_times": {"this_property": ["Our DFT code, r²SCAN single point with density of states (7 atoms, 6×6×6 k-mesh, 13×13×13 k-mesh for the density of states): 11 s on 16 vCPUs (Intel Xeon)."]}}